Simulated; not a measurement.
{"title": "The residual resistivity of CoSi2 (fluorite) with vacancies on sites of Co, 12.1 for each 100 of all its sites, which is 36% of its Co sites", "composition, at.%": {"Co": 24.2, "Si": 75.8}, "the perfect crystal": "CoSi2 (fluorite), Fm-3m (225)", "series": ["The residual resistivity of CoSi2 (fluorite) with vacancies on sites of Co", "The residual resistivity of CoSi2 (fluorite) with defects, about 12 for each 100 of all the crystal's sites", "The residual resistivity of silicides with vacancies on sites of the other element, about 12 for each 100 of all the crystal's sites"], "method": "The Kubo–Greenwood formula, summed by our own script on the levels and velocities of plane-wave PAW DFT in VASP 6.6.1, in r²SCAN, PBEsol and LDA, all on structures that PBEsol relaxed at 400 eV on 2×2×2 k-points. Each method has one self-consistent run on each cell, on 8 other inequivalent k-points, at 400 eV, with a Gaussian smearing of 0.1 eV and the PBE PAW datasets Si and Co. These cells have no spin, since PBEsol, begun with parallel moments, had kept none over 0.15 μB by the end of its relaxation, though its iterations can lose weak ones. A periodic cell conducts perfectly by itself, so each one's conductivity, as a mean over directions, was summed with an added scattering rate η of 0.1 to 0.5 eV (a Lorentzian's half width), and fitted to 1/(ρ + aη) + cη. The result is the cells' mean ρ, and the extrapolation is our own. The atoms are at rest, so it leaves out phonons, as well as grain boundaries, surfaces, spin–orbit coupling and localisation beyond the cell.", "structures found by": "Three supercells of different shapes each had 69 Co and 138 Si sites. In each, 25 random Co atoms were taken out. Each cell was shaken and relaxed on the learned potential PET-MAD, and PBEsol then relaxed its atoms and its cell. The disorder is frozen in, and wasn't annealed. We didn't calculate whether the crystal would hold so much, or would hold it in this form, so a real film may instead have other defects, clusters or a second phase.", "our tests": "We compared about 680 of our results with about 3 defects for each 100 sites, in PBEsol, with the dilute limit by another method and program, which they needn't match exactly. In hosts with ample carriers, about 530 defects with no spin gave a median of 0.99 times that limit, with four fifths between 0.78 and 1.22 times, and all between 0.3 and 2.5. Another 70 weak scatterers, whose limit is under 5 µΩ·cm, gave 0.8 to 2.3 times, and 34 that were run with spin 0.2 to 1.9. In semimetals and other hosts with few carriers, 46 gave 0.1 to 3.3 times. That leaves out the cases that we call unresolved and ten whose guests lay in another place, and no larger amount was compared. The functionals share these errors, so their spread is no bound on them.", "lab check": "This method narrowly passed its lab check on crystals. r²SCAN (or PBEsol, for three with moments) was off by a factor of 1.32 on average, where our limit for passing is 1.35, against the measured residual resistivities of 21 crystals with 2 to 26% of vacancies or solutes. It gave 0.6 to 1.3 times the measured value, but 3.5 times for one nitride whose perfect crystal is unstable. It put in the right order all ten pairs that differ only in amount, and whose measured values differ by over 20%. None had interstitials or exchanged atoms, and none was of NiAl, TiN, Ru, Mo, Rh or Ir.", "results": {"r²SCAN": {"the residual resistivity, in µΩ·cm": 104, "the same from each cell alone, µΩ·cm": [105, 97.5, 111], "the same from η of 0.2 to 0.6 eV, µΩ·cm": 114, "the same for the perfect crystal, which should give zero, µΩ·cm": 0.3, "states at the Fermi level, per eV and atom": 0.25, "the perfect crystal's states there": 0.31}, "PBEsol": {"the residual resistivity, in µΩ·cm": 98.3, "the same from each cell alone, µΩ·cm": [98.8, 93.2, 103], "the same from η of 0.2 to 0.6 eV, µΩ·cm": 107, "the same for the perfect crystal, which should give zero, µΩ·cm": 0.4, "states at the Fermi level, per eV and atom": 0.28, "the perfect crystal's states there": 0.34}, "LDA": {"the residual resistivity, in µΩ·cm": 98.0, "the same from each cell alone, µΩ·cm": [98.4, 93.0, 103], "the same from η of 0.2 to 0.6 eV, µΩ·cm": 107, "the same for the perfect crystal, which should give zero, µΩ·cm": 0.4, "states at the Fermi level, per eV and atom": 0.28, "the perfect crystal's states there": 0.34}}, "the methods' range, as % of their mean": 6, "the resistivity over the number of defects for each 100 of all the sites, µΩ·cm": {"r²SCAN": 8.6, "PBEsol": 8.1, "LDA": 8.1}, "each element's rough share of the states at the Fermi level within the atoms' spheres, in r²SCAN, %": {"Co": 61, "Si": 39}, "the relaxed cells, in PBEsol": {"density, g/cm³": 4.37, "the perfect crystal's density, g/cm³": 5.09, "swelling over the perfect crystal with as many sites, % by volume (unsure by 0.5 points or more)": -5.0, "the largest principal strain of any cell against the perfect crystal, at equal volumes, % (unsure by up to 2 points)": 0.5, "rms move of the atoms from their sites, Å": 0.12, "shortest and typical distance from an atom of the first element to the nearest of the second, Å": {"Co–Co": [3.46, 3.64], "Co–Si": [2.23, 2.26], "Si–Si": [2.33, 2.45]}}, "the first cell": {"vectors, Å": [[5.248, -7.82, 7.878], [-10.443, -7.805, -2.646], [7.816, -7.823, -10.469]], "atoms, Å": [["Si", 1.27, -14.32, -9.16], ["Si", 3.82, -11.85, -6.69], ["Si", 3.97, -11.74, -9.11], ["Si", 6.46, -9.08, -6.61], ["Si", 6.52, -9.04, -9.08], ["Si", -1.31, -14.29, -9.19], ["Si", 1.26, -16.96, -6.51], ["Si", 3.95, -14.27, -3.97], ["Si", 3.85, -14.23, -6.53], ["Si", 6.6, -11.63, -3.94], ["Si", 6.56, -11.86, -6.51], ["Si", -1.38, -16.92, -6.57], ["Si", -1.33, -16.95, -9.17], ["Si", 1.24, -14.33, -6.53], ["Si", 3.93, -16.89, -3.98], ["Si", 6.58, -14.31, -1.28], ["Si", 6.58, -14.34, -3.9], ["Si", 9.14, -11.71, -1.47], ["Si", 8.99, -11.82, -3.85], ["Si", 1.28, -16.95, -3.9], ["Si", 6.55, -16.96, -1.33], ["Si", 4.03, -6.56, -6.5], ["Si", 9.29, -14.38, -1.28], ["Si", 1.4, -19.57, -1.21], ["Si", 1.26, -19.63, -3.92], ["Si", 3.89, -16.92, -1.32], ["Si", -1.44, -11.73, -9.24], ["Si", 1.32, -9.12, -6.53], ["Si", -1.36, -14.31, -6.56], ["Si", 1.37, -11.87, -3.98], ["Si", 1.46, -11.66, -6.62], ["Si", 3.88, -9.17, -3.88], ["Si", 3.84, -9.07, -6.64], ["Si", -3.91, -14.21, -6.51], ["Si", -4.02, -14.24, -9.25], ["Si", -1.47, -11.68, -6.55], ["Si", 1.36, -14.23, -4.04], ["Si", 3.95, -11.74, -1.25], ["Si", 3.86, -11.74, -3.94], ["Si", 6.62, -9.18, -1.31], ["Si", 6.5, -9.17, -3.95], ["Si", -1.42, -14.24, -3.82], ["Si", 1.38, -16.98, -1.33], ["Si", 3.93, -14.18, 1.27], ["Si", 3.97, -14.27, -1.31], ["Si", 6.59, -11.81, 1.44], ["Si", 6.62, -11.71, -1.27], ["Si", -1.45, -16.98, -1.26], ["Si", -1.42, -17.02, -3.93], ["Si", 1.37, -14.22, -1.24], ["Si", 6.54, -14.27, 1.34], ["Si", 3.79, -4.07, -3.94], ["Si", 9.07, -11.7, 1.57], ["Si", -3.89, -9.12, -6.61], ["Si", -3.84, -11.81, -6.66], ["Si", -1.23, -9.08, -3.96], ["Si", -1.33, -9.22, -6.63], ["Si", 1.19, -6.5, -3.85], ["Si", -1.36, -11.87, -4.01], ["Si", 1.18, -9.08, -1.34], ["Si", 1.28, -9.11, -3.89], ["Si", 3.86, -6.53, -1.31], ["Si", 3.98, -6.46, -3.88], ["Si", -3.89, -11.72, -3.96], ["Si", -1.26, -14.36, -1.43], ["Si", 1.33, -11.68, 1.24], ["Si", 1.21, -11.83, -1.17], ["Si", 3.93, -9.08, 1.31], ["Si", 3.92, -9.16, -1.25], ["Si", -3.94, -14.38, -1.34], ["Si", -3.81, -14.35, -3.9], ["Si", -1.19, -11.68, -1.27], ["Si", 1.33, -14.34, 1.28], ["Si", 4.05, -11.66, 3.92], ["Si", 3.91, -11.79, 1.34], ["Si", 6.57, -9.23, 3.96], ["Si", 6.59, -9.0, 1.34], ["Si", -1.28, -14.35, 1.3], ["Si", 1.3, -3.86, -3.91], ["Si", -6.48, -9.12, -3.97], ["Si", -1.3, -16.92, 1.3], ["Si", -3.86, -6.49, -3.96], ["Si", -3.89, -9.13, -3.98], ["Si", -1.25, -6.57, -1.33], ["Si", -1.18, -6.59, -3.92], ["Si", 1.25, -3.87, -1.42], ["Si", -3.9, -11.7, -1.36], ["Si", -1.21, -9.21, 1.33], ["Si", -1.19, -9.08, -1.37], ["Si", 1.38, -6.48, 1.48], ["Si", 1.35, -6.51, -1.47], ["Si", -6.56, -11.73, -1.35], ["Si", -6.53, -11.73, -3.97], ["Si", -3.91, -9.14, -1.3], ["Si", -1.29, -11.72, 1.22], ["Si", 1.34, -8.98, 3.96], ["Si", 1.19, -9.11, 1.34], ["Si", 3.88, -6.41, 4.05], ["Si", 3.88, -6.52, 1.35], ["Si", -3.93, -11.79, 1.29], ["Si", -1.27, -14.31, 3.94], ["Si", -3.86, -3.88, -1.34], ["Si", 1.37, -11.74, 3.95], ["Si", 3.99, -9.13, 6.49], ["Si", 3.91, -9.16, 4.11], ["Si", -3.83, -14.2, 3.96], ["Si", -3.92, -14.25, 1.34], ["Si", -1.29, -11.77, 4.01], ["Si", -9.21, -9.07, -3.92], ["Si", -6.49, -6.5, -1.33], ["Si", -6.53, -9.11, -1.34], ["Si", 3.91, -14.39, -9.18], ["Si", -3.83, -6.52, -1.31], ["Si", -1.31, -3.95, 1.29], ["Si", -1.23, -3.86, -1.28], ["Si", -9.18, -9.08, -1.36], ["Si", -3.94, -9.15, 1.32], ["Si", 6.63, -14.26, -6.68], ["Si", -1.38, -6.44, 1.41], ["Si", 9.14, -11.84, -6.58], ["Si", 1.37, -3.93, 1.35], ["Si", 1.25, -16.93, -9.15], ["Si", -3.92, -11.82, 3.88], ["Si", 6.52, -16.9, -3.92], ["Si", -1.29, -9.12, 3.88], ["Si", 9.19, -14.27, -3.97], ["Si", 1.29, -6.51, 3.91], ["Si", 1.32, -19.63, -6.55], ["Si", -6.54, -11.81, 1.29], ["Si", 3.91, -16.95, -6.53], ["Si", 6.55, -19.55, -3.97], ["Si", 3.87, -9.15, -9.04], ["Si", 9.19, -16.92, -3.94], ["Si", 11.67, -14.24, -1.14], ["Si", 11.62, -14.21, -3.99], ["Si", 3.96, -19.66, -3.94], ["Si", -1.28, -14.22, -11.81], ["Si", 1.32, -11.66, -9.17], ["Co", -0.06, -15.59, -10.52], ["Co", 2.65, -12.99, -10.45], ["Co", 5.25, -10.34, -10.44], ["Co", -0.08, -18.36, -7.79], ["Co", 2.58, -15.61, -7.8], ["Co", 7.8, -10.5, -7.83], ["Co", 2.61, -18.36, -5.19], ["Co", 5.3, -15.51, -5.34], ["Co", 5.17, -18.27, -2.64], ["Co", 7.94, -15.61, -2.59], ["Co", -2.72, -15.55, -7.92], ["Co", -0.06, -12.92, -7.82], ["Co", -0.13, -15.59, -5.14], ["Co", 5.11, -10.49, -5.38], ["Co", -0.05, -18.33, -2.55], ["Co", 2.6, -15.52, -2.65], ["Co", 5.31, -12.95, -2.65], ["Co", 5.23, -15.63, 0.03], ["Co", 8.02, -13.05, 0.03], ["Co", 0.04, -10.53, -5.23], ["Co", 2.59, -7.73, -5.15], ["Co", 2.49, -10.52, -2.5], ["Co", 5.28, -7.83, -2.57], ["Co", 0.01, -15.66, -0.08], ["Co", 5.33, -10.45, 0.12], ["Co", -5.21, -10.53, -5.4], ["Co", -2.54, -7.79, -5.32], ["Co", -5.23, -13.05, -2.67], ["Co", -2.49, -10.42, -2.65], ["Co", -2.56, -13.08, -0.12], ["Co", 2.5, -7.84, 0.0], ["Co", -2.64, -15.62, 2.64], ["Co", 0.04, -12.99, 2.56], ["Co", 2.62, -10.36, 2.63], ["Co", 5.16, -7.81, 2.78], ["Co", -7.87, -10.43, -2.71], ["Co", -5.18, -7.79, -2.65], ["Co", -2.44, -5.2, -2.66], ["Co", -5.28, -10.48, 0.01], ["Co", -2.49, -7.89, 0.05], ["Co", 0.09, -5.29, 0.03], ["Co", -2.6, -10.51, 2.63], ["Co", 0.06, -10.36, 5.22], ["Co", 2.49, -23.24, -5.25]]}, "run_times": ["relaxations with the learned potential PET-MAD, and not DFT, 4 runs (182 to 207 atoms): 45 to 48 s each on 4 vCPUs (AMD EPYC).", "PBEsol test for moments, in VASP, 4 runs (182 to 207 atoms): 1,142 to 2,095 s each on 32 vCPUs (AMD EPYC).", "PBEsol relaxation, in VASP, 5 runs (182 to 207 atoms): 270 to 3,476 s each on 32 vCPUs (AMD EPYC, Intel Xeon).", "r²SCAN single point with optical matrix elements, in VASP, 6 runs (182 to 207 atoms): 1,326 to 2,267 s each on 32 vCPUs (AMD EPYC, Intel Xeon).", "PBEsol single point with optical matrix elements, in VASP, 6 runs (182 to 207 atoms): 1,045 to 2,143 s each on 32 vCPUs (AMD EPYC, Intel Xeon).", "LDA single point with optical matrix elements, in VASP, 6 runs (182 to 207 atoms): 997 to 5,487 s each on 32 vCPUs (AMD EPYC, Intel Xeon)."]}